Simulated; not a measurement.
{"material": "amorphous Sb₂₃Sn₉Te₆₈", "family": "selector and phase-change alloys", "design": {"base": "Te", "second": "Sn", "second_percent": 9, "third": "Sb", "third_percent": 23, "fourth": null, "fourth_percent": 0}, "nominal_atomic_percent": {"Sb": 23.0, "Sn": 9.0, "Te": 68.0}, "method": "One cell of this glass, which learned potentials quenched from the melt and DFT then relaxed. One cell's values scatter about the glass's. The melts were cooled under a load, which was chosen to bring six trial glasses near their measured densities. So fast a quench leaves more disorder than a real glass has, and the composition may really crystallise or unmix. VASP then calculated the cells in r²SCAN+rVV10 at one k-point, without spin. A cell counts as relaxed if no force is over 0.15 eV/Å. A learned potential proposes how the ions follow a strain or a field, and directions in which it slides are pinned. That can leave one cell's modulus a fifth too high. The moduli are Voigt's averages, an upper bound. Neighbours are counted within 0.4 Å of the sum of their covalent radii but not across four-membered rings, and their means are over the atoms. The mean bond length averages each kind of bond's median. The formation energy is from the elements' crystals and molecules, whose runs had their own cutoff and k-meshes, with no correction. The electrons' responses are plain r²SCAN's. The spectrum is of independent electrons on a finer mesh, with the empty bands raised by HSE06's shift. Tauc's line is fitted where α is 100,000 to 400,000 per cm. The index is at 1550 nm, from that spectrum alone. The index leaves out the defects' absorption, below the Tauc gap or under 0.25 eV in r²SCAN. A nearly gapless cell's index can be a fifth from the others'.", "check_against_measurements": {"summary": "Against measurements on chalcogenide films and glasses, this method's mean error, and its root-mean-square error in a change, were: density 3% low and 4% (32 cases, and 1 with no value); Young's modulus 14% low and 20% (32 cases); index 7% high and 11% (18 cases); dielectric constant κ 4% high and 24% (8 cases, and 2 with no value); Tauc gap 22% low and 29% (27 cases). Over amorphous materials of all sorts, they were 1% high and 2% for 50 bond lengths, and 1% high and 13% for 53 coordination numbers. Between like materials the Tauc gap did no better than predicting no change. There were too few cases to judge dielectric constant κ. No formation energy or thermal conductivity was compared.", "properties": {"density": {"bar": "met", "least_change_taken_as_resolved": "10%"}, "Young's modulus": {"bar": "missed, with an error in a change of 20%, against a bar of 13% and 44% for predicting no change", "least_change_taken_as_resolved": "22%"}, "refractive index": {"bar": "missed, with an error in a change of 11%, against a bar of 3.5% and 22% for predicting no change", "least_change_taken_as_resolved": "13%"}, "mean bond length": {"bar": "missed, with an error in a change of 2.7% among films, against a bar of 2% and 22% for predicting no change", "least_change_taken_as_resolved": "4%"}, "mean coordination number": {"bar": "missed, with an error in a change of 13% (15% among films), against a bar of 10% and 69% for predicting no change", "least_change_taken_as_resolved": "17%"}}, "failed": {"Tauc gap, between like materials": "an error in a change of 29%, against a bar of 9% and 24% for predicting no change"}}, "atoms_in_the_cell": {"Sb": 24, "Sn": 9, "Te": 70}, "density_g_per_cm3": 5.88, "youngs_modulus_gpa": 20.76, "mean_coordination": 2.777, "mean_bond_length_angstrom": 2.928, "formation_energy_ev_per_atom": -0.01, "bulk_modulus_gpa": 19.965, "shear_modulus_gpa": 7.824, "failures": [], "structure_from_the_learned_potential": {"cubic_cell_side_angstrom": 15.193, "positions_angstrom": {"Sb": [[1.241, 9.898, 2.537], [12.69, 6.735, 11.258], [15.045, 6.103, 2.108], [6.976, 0.176, 13.352], [11.135, 2.853, 11.485], [7.55, 9.688, 13.194], [7.528, 11.319, 8.763], [4.681, 14.761, 9.719], [1.98, 6.07, 5.713], [9.211, 5.367, 9.012], [4.521, 14.88, 1.977], [2.621, 0.036, 13.651], [11.307, 4.769, 15.095], [4.495, 3.416, 14.795], [3.488, 13.107, 5.14], [0.725, 3.097, 8.288], [5.178, 9.812, 1.452], [6.15, 3.366, 3.42], [5.804, 7.681, 7.4], [9.834, 9.824, 1.66], [11.675, 10.21, 12.896], [9.018, 1.397, 8.376], [12.38, 14.508, 2.604], [0.79, 11.317, 13.676]], "Sn": [[9.057, 13.713, 4.714], [7.339, 6.364, 0.647], [0.405, 10.222, 6.25], [14.291, 3.13, 4.84], [10.523, 10.182, 6.487], [9.05, 6.331, 4.345], [3.842, 8.917, 11.047], [14.812, 3.74, 13.779], [13.861, 13.628, 6.506]], "Te": [[7.646, 8.418, 3.098], [11.99, 11.73, 0.126], [7.299, 11.414, 0.403], [7.584, 7.966, 10.286], [2.945, 11.458, 0.725], [11.652, 7.199, 4.856], [5.171, 6.499, 10.975], [9.763, 13.821, 14.555], [14.456, 5.194, 7.097], [4.902, 13.576, 14.566], [7.914, 1.32, 5.731], [12.144, 2.211, 14.126], [9.757, 8.044, 14.458], [0.297, 13.796, 15.108], [11.703, 7.643, 2.1], [14.943, 7.938, 4.402], [13.547, 6.349, 14.305], [9.645, 12.822, 7.607], [12.264, 3.752, 2.489], [1.518, 7.897, 8.027], [8.77, 2.622, 13.667], [1.268, 8.456, 12.165], [2.915, 13.02, 11.17], [4.703, 5.259, 1.868], [14.654, 12.149, 3.814], [10.213, 5.633, 11.981], [3.233, 4.272, 7.669], [2.283, 1.859, 0.677], [13.116, 11.02, 7.68], [9.507, 11.736, 11.954], [11.583, 14.983, 10.712], [5.34, 11.108, 11.81], [7.255, 14.223, 10.754], [0.9, 14.534, 9.772], [5.32, 2.134, 6.819], [7.595, 5.391, 6.522], [13.816, 4.144, 10.951], [5.264, 8.059, 14.422], [1.406, 14.089, 3.389], [11.657, 7.158, 8.475], [8.905, 4.292, 2.446], [6.572, 1.531, 1.273], [13.544, 14.588, 13.08], [7.197, 3.148, 9.62], [3.249, 10.298, 4.76], [14.855, 9.645, 10.171], [4.613, 6.969, 4.853], [7.176, 9.89, 6.303], [10.407, 9.286, 9.824], [5.477, 12.952, 7.66], [13.282, 0.5, 8.646], [1.39, 12.711, 7.462], [11.605, 0.227, 5.13], [2.395, 3.518, 11.207], [11.036, 3.372, 8.023], [4.773, 1.684, 12.225], [11.029, 11.491, 3.892], [14.002, 1.652, 1.926], [14.264, 9.803, 0.198], [0.634, 1.123, 6.24], [9.819, 0.107, 1.77], [1.462, 4.142, 3.407], [3.598, 9.751, 8.357], [5.95, 12.895, 3.44], [2.513, 5.181, 13.434], [7.008, 4.707, 13.246], [13.818, 11.886, 11.612], [3.897, 1.68, 4.458], [1.995, 7.537, 0.94], [0.363, 1.326, 11.944]]}}, "structure_relaxed_by_dft": {"cubic_cell_side_angstrom": 15.396, "positions_angstrom": {"Sb": [[1.232, 10.029, 2.463], [12.871, 6.684, 11.178], [15.062, 6.31, 2.271], [7.0, 0.279, 13.539], [11.247, 2.835, 11.478], [7.597, 9.759, 13.371], [7.757, 11.377, 8.908], [4.803, 14.919, 9.89], [1.819, 6.258, 5.81], [9.245, 5.423, 9.153], [4.744, 15.101, 1.96], [2.71, 0.08, 13.873], [11.457, 4.702, 15.277], [4.555, 3.544, 15.017], [3.67, 13.349, 5.188], [0.813, 3.085, 8.336], [5.229, 10.003, 1.389], [6.202, 3.28, 3.58], [5.847, 7.727, 7.464], [9.874, 9.937, 1.722], [11.853, 10.209, 13.223], [8.894, 1.439, 8.555], [12.671, 14.623, 2.591], [0.763, 11.456, 13.83]], "Sn": [[9.367, 13.86, 4.763], [7.374, 6.459, 0.798], [0.605, 10.47, 6.207], [14.353, 3.129, 4.919], [10.753, 10.349, 6.577], [9.123, 6.528, 4.423], [3.829, 9.128, 11.12], [14.923, 3.578, 13.849], [14.238, 13.794, 6.601]], "Te": [[7.605, 8.541, 3.143], [12.13, 11.799, 0.168], [7.379, 11.555, 0.331], [7.65, 8.043, 10.482], [2.918, 11.628, 0.725], [11.724, 7.464, 4.883], [5.174, 6.719, 11.106], [9.952, 13.814, 14.667], [14.651, 5.162, 7.262], [4.992, 13.808, 14.783], [7.772, 1.098, 5.974], [12.27, 2.159, 14.188], [9.699, 8.073, 14.78], [0.249, 13.94, 15.258], [11.767, 7.779, 2.105], [14.946, 8.289, 4.549], [13.837, 6.161, 14.675], [9.809, 12.945, 7.677], [12.213, 3.528, 2.451], [1.442, 8.292, 8.109], [8.787, 2.83, 13.818], [1.254, 8.58, 12.135], [3.025, 13.231, 11.374], [4.785, 5.259, 1.992], [15.007, 12.44, 3.917], [10.444, 5.647, 12.128], [3.21, 4.497, 7.718], [2.37, 1.93, 0.696], [13.437, 11.114, 7.636], [9.647, 11.649, 12.176], [11.904, 15.245, 10.675], [5.364, 11.233, 12.102], [7.359, 14.388, 10.982], [0.968, 14.706, 9.884], [5.266, 2.403, 6.969], [7.706, 5.489, 6.59], [13.901, 4.026, 10.98], [5.349, 8.116, 14.67], [1.615, 14.259, 3.333], [11.818, 7.172, 8.532], [9.045, 4.537, 2.463], [6.814, 1.563, 1.368], [13.884, 14.908, 13.126], [7.163, 3.331, 9.733], [3.278, 10.522, 4.803], [15.107, 9.981, 10.165], [4.533, 7.181, 4.973], [7.424, 9.92, 6.46], [10.523, 9.327, 9.876], [5.504, 12.854, 7.958], [13.73, 0.461, 8.673], [1.571, 12.908, 7.567], [11.964, 15.391, 5.22], [2.267, 3.882, 11.358], [11.005, 3.36, 8.143], [4.788, 1.742, 12.407], [11.255, 11.615, 3.994], [14.239, 1.645, 2.002], [14.487, 9.91, 0.166], [0.722, 1.146, 6.196], [10.094, 15.339, 1.661], [1.282, 4.311, 3.49], [3.681, 10.0, 8.405], [6.046, 12.994, 3.418], [2.622, 5.321, 13.696], [7.102, 4.978, 13.599], [13.835, 11.946, 11.878], [3.954, 1.753, 4.54], [1.911, 7.579, 1.123], [0.521, 1.366, 12.016]]}}, "run_times": ["melt and quench on a learned NEP in LAMMPS, and an anneal on PET-MAD-S 1.6, 6 runs (97 to 103 atoms): 605 to 1,348 s each on 4 vCPUs (AMD EPYC, Intel Xeon).", "r²SCAN+rVV10 relaxation in VASP, 5 runs (97 to 103 atoms): 729 to 3,212 s each on 16 vCPUs (AMD EPYC, Intel Xeon).", "a step, with no result, 4 runs: 65 to 170 s each on 16 vCPUs (AMD EPYC, Intel Xeon).", "r²SCAN+rVV10 elastic constants in VASP, 5 runs (97 to 103 atoms): 1,353 to 2,344 s each on 16 vCPUs (AMD EPYC, Intel Xeon).", "HSE06 levels in VASP, 4 runs (97 to 103 atoms): 192 to 250 s each on 16 vCPUs (AMD EPYC, Intel Xeon).", "r²SCAN optical spectrum in VASP, 4 runs (97 to 103 atoms): 418 to 1,199 s each on 16 vCPUs (AMD EPYC, Intel Xeon)."]}